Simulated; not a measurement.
{"formula": "MgNb2O6", "space_group": "Pbcn", "property": "relaxed structure and ground state", "method": {"name": "r²SCAN0", "program": "dft", "in_general": "The crystal is relaxed with density functional theory in a plane-wave PAW code, using r²SCAN0, a hybrid of r²SCAN with a quarter of exact exchange, with spin. DFT starts from a learned potential's guess (PET-MAD or PET-OMat) where that lies near the starting structure, and from the starting structure too where the guess goes far. A few collinear magnetic orders are tried wherever a moment survives, and the relaxation keeps the starting symmetry unless such an order lowers it. All this is at 0 K, for perfectly ordered crystals, without zero-point energy, spin–orbit coupling, a Hubbard U or long-range dispersion forces. Here r²SCAN relaxes each crystal first and searches its magnetic orders. r²SCAN0 then relaxes it again on a coarser k-mesh, and its energy is corrected to the usual mesh by the change that r²SCAN shows between the two. In HSE06, where we tested it, that leaves an error of about 2 meV per atom in an insulator, and up to 20 in a metal. Where both functionals give a crystal no moments and a gap of over 0.15 eV, and r²SCAN shows that the coarser mesh displaces its structure, that is corrected in the same way."}, "values": {"volume_Å3_per_atom": 11.13, "density_g_per_cm3": 5.08, "formation_energy_eV_per_atom": -3.033, "band_gap_eV": 6.41, "least_direct_gap_eV": 6.41, "magnetic_order": "none"}, "structure": {"cell": {"a": 14.141, "b": 5.668, "c": 4.998}, "sites": [["Mg", "4c", 0, 0.1656, 0.25], ["Nb", "8d", 0.1597, 0.3161, 0.7471], ["O", "8d", 0.0795, 0.1156, 0.5906], ["O", "8d", 0.0961, 0.3951, 0.0701], ["O", "8d", 0.2442, 0.3753, 0.4194]], "relaxed_in": "r²SCAN0", "starting_structure": "a measured one from the Crystallography Open Database", "before_relaxation": {"space_group": "Pbcn", "cell": {"a": 14.188, "b": 5.7, "c": 5.033}, "sites": [["Mg", "4c", 0, 0.1688, 0.25], ["Nb", "8d", 0.1599, 0.3181, 0.7462], ["O", "8d", 0.0796, 0.1163, 0.5923], ["O", "8d", 0.0955, 0.3944, 0.0679], ["O", "8d", 0.244, 0.3778, 0.4167]]}}, "measured": ["Measured at an unlisted temperature: a = 14.188 Å, b = 5.700 Å and c = 5.033 Å (Pagola et al., Journal of Solid State Chemistry, 1997; COD 9012222). The relaxed volume is 1.6% smaller. In the measured cell, the relaxed fractional coordinates put every atom within 0.02 Å of its measured place."], "notes_on_the_results": {"notes": ["Relaxed MgNb₂O₆: space group Pbcn, 36 atoms in the primitive cell, 11.13 Å³ per atom, 5.08 g/cm³", "Neighbours: Mg has 6 O (2 at 2.06, 2 at 2.09 and 2 at 2.11 Å) [MgO₆ octahedron, angles 82 to 103°]. Nb has 6 O at 1.79 to 2.29 Å [NbO₆ octahedron, uneven bonds, angles 75 to 106°]. O1 has 1 Nb at 1.79 Å and 2 Mg at 2.06 and 2.11 Å. O2 has 2 Nb at 1.90 and 2.07 Å and 1 Mg at 2.09 Å. O3 has 3 Nb (1 at 1.94, 1 at 2.05 and 1 at 2.29 Å). The shortest Mg–Mg distance is 3.13 Å, Nb–Nb 3.25 Å and Mg–Nb 3.46 Å.", "Formation energy: −3.033 eV per atom, from hcp Mg (space group P6_3/mmc), bcc Nb (space group Im-3m) and O₂ molecules.", "Magnetism: no moments.", "r²SCAN had relaxed the crystal to 11.35 Å³ per atom.", "Band gap (r²SCAN0): 6.41 eV, direct, at Γ. On this structure r²SCAN's gap is 4.23 eV, and direct."]}, "run_times": {"this_calculation": ["The learned potential PET-MAD, first guess at the structure, which DFT may not use (36 atoms): 94 s on 4 vCPUs (AMD EPYC).", "r²SCAN single point, 2 runs (36 atoms): 11 s (8 k-points) and 27 s (24 k-points, spin-polarised) on 4 vCPUs (AMD EPYC).", "r²SCAN single point, 2 runs (36 atoms, 100 k-points): 8 to 11 s each on 16 vCPUs (AMD EPYC).", "r²SCAN relaxation (36 atoms, 24 k-points, 6 steps): 10 s on 16 vCPUs (AMD EPYC).", "r²SCAN0 relaxation (36 atoms, 8 k-points, 6 steps): 71 s on 16 vCPUs (AMD EPYC).", "r²SCAN single point with band energies (36 atoms, 24 k-points, bands at 47 k-points): 16 s on 16 vCPUs (AMD EPYC).", "r²SCAN single point with band energies (36 atoms, 24 k-points, bands at 4 k-points): 10 s on 4 vCPUs (AMD EPYC).", "r²SCAN0 single point with band energies (36 atoms, 18 k-points, bands at 1 k-point): 46 s on 16 vCPUs (Intel Xeon).", "Together these used 53 vCPU-minutes."]}}